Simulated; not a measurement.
{"material": "A free film of monoclinic (P2₁/c) Hf0.5Zr0.5O2 with (100) faces, 6 layers of cations thick, at its crystal's own lattice, with 1 × (O added as a peroxide) on each face of the cell", "series": ["A free film of monoclinic (P2₁/c) Hf0.5Zr0.5O2 with (100) faces, 6 layers of cations thick, at its crystal's own lattice, with both faces ended alike. What changes is the ending.", "A free film of Hf0.5Zr0.5O2 with faces that come from the fluorite cube's {100}, 6 layers of cations thick, at its crystal's own lattice, with 1 × (O added as a peroxide) on each face of the cell. What changes is the phase and its face.", "A free film of a compound in the phase monoclinic (P2₁/c) with (100) faces, 6 layers of cations thick, at its crystal's own lattice, with 1 × (O added as a peroxide) on each face of the cell. What changes is the compound.", "A free film of monoclinic (P2₁/c) Hf0.5Zr0.5O2 with (100) faces, 6 layers of cations thick, at its crystal's own lattice, with n × (O added as a peroxide) on each face of the cell. What changes is the number n."], "method": "Plane-wave PAW DFT in VASP 6.6.1, with static nuclei and a 600 eV cutoff, on a neutral periodic film of Hf6Zr6O26 with 14 Å of vacuum and a dipole correction. It was cut from the crystal's r²SCAN+rVV10 structure (indexed on a cell of 5.107, 5.209 and 5.268 Å at 90.0°, 99.2° and 90.0°), with a face of 5.209 × 5.268 Å at 90.0°. Hf and Zr fill alternate planes, which cross the film. Energies are on a 2×2 k-mesh that is shifted off Γ. Levels are on a 2×2 one with Γ, which can miss a band's edge, and so are HSE06's energies, as differences from r²SCAN+rVV10's. One-shot HSE06 is HSE06's energy and levels on r²SCAN+rVV10's orbitals, without self-consistency. There is no vibrational energy, substrate or electrode. The learned potential PET-MAD, with an electrostatic term of ours, relaxed 369 arrangements of a face on 1 cut of the crystal, with the inside held, and then 48 whole films. It also relaxed 11 starts made from the forms that like films take at another thickness or strain, in a smaller cell or in a like compound, or from its own with Hf and Zr exchanged. With steps from PET-MAD, r²SCAN+rVV10 relaxed 3 structures, and this is the lowest that keeps the phase. The others ended +0.00 and +0.04 eV from it. No larger cell was searched, and no other phase unless this film or a like one fell into it. Every atom was free, with no symmetry. The other functionals' values are single points on that structure and on its crystal's. By our own marks, a film keeps its phase if at most a twentieth of its middle layers' bonds break, as few are new, and as vectors they lie within 0.42 Å of the crystal's on average. A bond that moves by over 1.2 Å counts as broken.", "known_errors": ["We have no measured energy for this sort of ending.", "The crystals' ionisation energies in HSE06, one-shot or self-consistent, against 9 from photoemission on oxides and GaN: 7% off on average (our mark is 10%), and 3 are too large in size; the changes between them are 71% off (mark 50%), and 24 of 27 go the right way. This missed our marks.", "A search with twice the effort, from another seed, found a lower form, by over 0.02 J/m², in 3 of 34 films with an ending or moved ions that keep their phase. The largest gain was 0.09 J/m², or 8% of their mean surface energy.", "The records give the forms so found, but a film with no such start may have missed as much.", "In PBEsol, Quantum ESPRESSO's energies for each area differ from VASP's by 1.1% on average, in 82 of our bare films.", "On average over the 306 of our bare Hf0.5Zr0.5O2 films that had both, one-shot HSE06 differs from self-consistent HSE06 by 0.2% in the energy for each area, +0.05 eV (+0.6%) in the ionisation energy and +0.13 eV (+2.4%) in the gap."], "thickness_at_the_crystal's_density_nm": 1.51, "r²SCAN+rVV10_phase": "Of the 40 bonds that its middle has as cut, it has broken 0, and it has made 0 new. As vectors they lie 0.02 Å from the crystal's. The coordination there is 6.8. So it keeps its phase.", "energies": {"about": "The film's energy over that of its crystal and the gases, for the area of its two faces, so it's their mean. The cell takes up 1 O2, as free molecules at 0 K.", "surface_energy_J_per_m2": {"r²SCAN+rVV10": 2.276, "r²SCAN": 2.106, "PBEsol": 1.874, "LDA": 1.934, "one-shot HSE06": 2.067, "HSE06": 2.057, "spread_as_percent_of_the_main_value": 18}, "the_compound's_usual_phase": "monoclinic (P2₁/c)", "the_film's_energy_over_that_phase's_crystal_and_the_gases_meV_per_cation": {"r²SCAN+rVV10": 649.7, "r²SCAN": 601.3, "PBEsol": 534.9, "LDA": 552.2, "one-shot HSE06": 590.1, "HSE06": 587.3}, "coverage": "3.64 × (O added as a peroxide) per nm²", "energy_of_the_change_from_the_bare_film_eV": {"for": "each (O added as a peroxide)", "r²SCAN+rVV10": 0.363, "r²SCAN": 0.464, "PBEsol": 0.303, "LDA": 0.03, "one-shot HSE06": 0.599, "HSE06": 0.587, "methods_agree_on_the_sign": "too close to tell"}}, "r²SCAN+rVV10_stress": {"about": "The film's stress beyond its crystal's, as the mean of its two faces. It's positive where a face would shrink, and x is along the cell's first axis.", "surface_stress_N_per_m": {"xx": 0.51, "yy": -1.31, "xy": 0.08}}, "levels_eV": {"the_top's_vacuum_over_the_bottom's": {"r²SCAN+rVV10": -0.93, "r²SCAN": -0.93, "PBEsol": -0.87, "LDA": -0.87, "HSE06": -0.99}, "about_the_edges": "Against the vacuum beside each face. The film's own edges are its last filled and first empty levels, wherever in the film they lie. The crystal's edges are those of the bulk, placed by the mean potential at the middle layers' cations, so they leave out surface states and confinement.", "the_film's_own_edges": {"r²SCAN+rVV10": {"top": {"ionisation_energy": 6.73, "electron_affinity": 3.61}, "bottom": {"ionisation_energy": 7.66, "electron_affinity": 4.54}, "gap": 3.12}, "one-shot HSE06": {"top": {"ionisation_energy": 7.61, "electron_affinity": 3.16}, "bottom": {"ionisation_energy": 8.54, "electron_affinity": 4.09}, "gap": 4.44}, "HSE06": {"top": {"ionisation_energy": 7.57, "electron_affinity": 3.29}, "bottom": {"ionisation_energy": 8.56, "electron_affinity": 4.28}, "gap": 4.28}}, "the_crystal's_edges": {"r²SCAN+rVV10": {"top": {"ionisation_energy": 7.95, "electron_affinity": 3.68}, "bottom": {"ionisation_energy": 8.88, "electron_affinity": 4.61}, "gap": 4.27}, "one-shot HSE06": {"top": {"ionisation_energy": 8.68, "electron_affinity": 3.23}, "bottom": {"ionisation_energy": 9.61, "electron_affinity": 4.16}, "gap": 5.45}, "HSE06": {"top": {"ionisation_energy": 8.71, "electron_affinity": 3.35}, "bottom": {"ionisation_energy": 9.7, "electron_affinity": 4.35}, "gap": 5.35}}, "change_in_the_crystal's_ionisation_energy_from_the_bare_film_as_the_faces'_mean": {"r²SCAN+rVV10": 0.58, "one-shot HSE06": 0.59, "HSE06": 0.63, "methods_agree_on_the_sign": "yes"}, "a_triplet's_energy_over_this_state_in_r²SCAN+rVV10": "about 3.4. "}, "r²SCAN+rVV10_structure": {"about": "Coordinations are Hoppe's effective ones, with their weighted bond lengths. An anion's charge is Bader's, with its hydrogens'. A face's anions are those down to 1.2 Å under its outer layer of cations.", "space_group_within_0.05_A": "P1", "its_cut_leaves_two_like_faces": true, "the_crystal": {"coordination": 6.7, "bond_A": 2.134, "bader_charge_e": 2.66, "anions": ["4 O on 3 cations at 2.09 Å, -1.31 e", "4 O on 4 cations at 2.20 Å, -1.36 e"]}, "layers_of_cations_from_the_top": {"coordination": [6.2, 6.7, 6.8, 6.8, 6.7, 5.9], "bond_A": [2.121, 2.13, 2.134, 2.135, 2.13, 2.101], "bader_charge_e": [2.59, 2.66, 2.66, 2.66, 2.65, 2.58]}, "spacings_between_them_A": [2.219, 2.796, 2.246, 2.794, 2.215], "their_changes_from_the_crystal's_percent": [-1.4, 0.2, -0.2, 0.1, -1.6], "each_face's_anions_and_any_foreign_ones_inside": {"top": ["1 O on 2 cations at 1.96 Å, -1.19 e", "2 O on 4 cations at 2.23 Å, -1.36 e", "2 O of a peroxide on 2 cations at 2.19 Å, -0.65 e"], "bottom": ["1 O on 2 cations at 1.95 Å, -1.18 e", "2 O on 4 cations at 2.22 Å, -1.37 e", "1 O of a peroxide on 1 cation at 1.98 Å, -0.55 e", "1 O of a peroxide on 2 cations at 2.16 Å, -0.69 e"]}, "cell_A": [[5.209, 0.0, 0.0], [0.0, 5.268, 0.0], [0.0, 0.0, 29.3]], "fractional_positions": {"O": "0.7080 0.0155 0.7606; 0.6816 0.5431 0.7497; 0.9529 0.1212 0.7434; 0.2443 0.4997 0.6894; 0.2761 0.0034 0.6844; 0.7525 0.9761 0.6673; 0.7642 0.4807 0.6645; 0.3418 0.3948 0.6039; 0.1556 0.8948 0.6033; 0.8417 0.2452 0.5787; 0.6532 0.7468 0.5774; 0.2616 0.1617 0.5143; 0.2440 0.6573 0.5137; 0.7612 0.6352 0.4957; 0.7431 0.1402 0.4956; 0.1544 0.0523 0.4324; 0.3452 0.5470 0.4314; 0.8439 0.4048 0.4064; 0.6555 0.8988 0.4051; 0.2351 0.8096 0.3462; 0.2637 0.3159 0.3421; 0.7471 0.2941 0.3233; 0.7510 0.7918 0.3204; 0.2870 0.7452 0.2605; 0.1160 0.2352 0.2578; 0.3781 0.2633 0.2394", "Zr": "0.9331 0.7500 0.7172; 0.4548 0.7372 0.6382; 0.9581 0.9053 0.5430; 0.4583 0.8917 0.4663; 0.9530 0.0628 0.3713; 0.4404 0.0382 0.2923", "Hf": "0.5637 0.2593 0.7114; 0.0508 0.2313 0.6390; 0.5454 0.4050 0.5433; 0.0454 0.3919 0.4667; 0.5452 0.5581 0.3710; 0.0538 0.5556 0.2987"}}, "run_times": ["a crystal's r²SCAN+rVV10 relaxation in VASP, with steps from PET-MAD (12 atoms): 255 s on 16 vCPUs (AMD EPYC).", "a search of the faces with the learned potential PET-MAD, 5 runs (36 to 38 atoms): 105 to 283 s each on 16 vCPUs (AMD EPYC, Intel Xeon).", "a film's r²SCAN+rVV10 relaxation in VASP, with steps from PET-MAD, 6 runs (36 to 38 atoms): 414 to 1,420 s each on 16 vCPUs (AMD EPYC, Intel Xeon).", "relaxations with the learned potential PET-MAD, 5 runs (36 to 38 atoms): 20 to 49 s each on 8 vCPUs (AMD EPYC, Intel Xeon).", "a film's single points in VASP, in r²SCAN+rVV10, r²SCAN, PBEsol and the LDA, with Bader's charges by critic2, 2 runs (36 to 38 atoms): 462 to 797 s each on 16 vCPUs (AMD EPYC, Intel Xeon).", "a film's r²SCAN+rVV10 single point in VASP, as a triplet (38 atoms): 2,590 s on 16 vCPUs (AMD EPYC).", "a film's one-shot HSE06 single point in VASP, after one in r²SCAN+rVV10, 2 runs (36 to 38 atoms): 422 to 462 s each on 16 vCPUs (AMD EPYC, Intel Xeon).", "a film's HSE06 single point in VASP, after one in r²SCAN+rVV10, 2 runs (36 to 38 atoms): 1,566 to 2,430 s each on 32 vCPUs (AMD EPYC).", "a crystal's single points in VASP, in r²SCAN+rVV10, r²SCAN, PBEsol and the LDA, with Bader's charges by critic2 (12 atoms): 189 s on 8 vCPUs (AMD EPYC).", "a crystal's one-shot HSE06 single point in VASP, after one in r²SCAN+rVV10, 2 runs (12 atoms): 116 to 210 s each on 8 vCPUs (AMD EPYC).", "a crystal's HSE06 single point in VASP, after one in r²SCAN+rVV10 (12 atoms): 523 s on 16 vCPUs (Intel Xeon).", "a crystal's single points in VASP, in r²SCAN+rVV10, r²SCAN, PBEsol and the LDA, with Bader's charges by critic2 (12 atoms): 322 s on 16 vCPUs (AMD EPYC).", "a crystal's HSE06 single point in VASP, after one in r²SCAN+rVV10 (12 atoms): 929 s on 32 vCPUs (AMD EPYC).", "a molecule's r²SCAN+rVV10 relaxation in VASP, with steps from PET-MAD, and its single points in the other functionals (2 atoms): 832 s on 16 vCPUs (AMD EPYC)."]}